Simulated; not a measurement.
{"formula": "Mn2ZrGe4O12", "space_group": "P4/nbm", "property": "altermagnetism and spin splitting", "method": {"name": "r²SCAN+U (U = 1.7 eV on Mn)", "program": "dft", "known_error": "Its classing of a given order agreed with a second analysis for all 137 antiferromagnets in our tests, and r²SCAN overstated the largest splitting by 40% in the one metal that we set against photoemission (Yang et al., arXiv:2405.12575)."}, "notes": ["These values belong to the calculated collinear order, which may well not be the real one, and another order would have others.", "In the calculated order, spins are opposed in all of the Mn–Mn pairs at 4.84 Å and in none at 4.87 Å. The real crystal's pattern can be another.", "The remaining notes are on the crystal's structure and ground state.", "In our tests on oxides of divalent Mn or Ni, the gap in r²SCAN with a U was mostly too narrow, by up to 1.8 eV.", "r²SCAN+U can choose the wrong magnetic order, or give one to a crystal that really has none."], "values": {"is_altermagnet": true, "largest_spin_moment_within_a_sphere_μB": 4.22, "wave_type": "d", "mean_splitting_in_the_top_1_eV_of_filled_states_eV": 0.008, "mean_splitting_in_the_bottom_1_eV_of_empty_states_eV": 0.017, "largest_splitting_in_those_filled_states_eV": 0.044, "is_clearly_below_other_sorts_of_order": false, "best_other_order_less_best_altermagnet_meV_per_magnetic_atom": 0.5}, "structure": {"origin_choice": 2, "cell": {"a": 9.684, "c": 4.866}, "sites": [["Mn", "4e", 0, 0, 0], ["Zr", "2a", 0.25, 0.25, 0], ["Ge", "8l", 0.5165, 0.25, 0.5], ["O", "8m", 0.1264, 0.8736, 0.3361], ["O", "16n", 0.073, 0.1683, 0.2374]], "relaxed_in": "r²SCAN+U (U = 1.7 eV on Mn)", "starting_structure": "a calculated one from the Open Quantum Materials Database"}, "ground_state": {"method": "r²SCAN+U", "program": "dft", "energy_above_hull_meV_per_atom": 0, "magnetic_order": "antiferromagnetic"}, "notes_on_the_results": {"notes": ["It is an altermagnet, of d-wave type. No translation or inversion takes one spin's atoms to the other's, but a fourfold rotation does. So the two spins' bands are split, with a sign that changes across two surfaces through Γ. Of the orders that were searched, the best that isn't an altermagnet lies within 0.5 meV per Mn of it, which is too close to rank. That compares the best order of each sort on the structure and k-points of the search's rougher runs, and so leaves out what each gains by relaxing. An order that alternates from cell to cell is no altermagnet. For each of the 5 distinct ways to double the cell, the one that is most like this order was also run, with no atom moved from this order's own relaxed structure. The lowest of those, which alternates across the (100) planes, lies 0.7 meV per Mn higher. The energy that is given for the best other order counts the lowest of the doubled cells too.", "The splittings leave out spin–orbit coupling, and are between each band and the same band of the other spin at its k-point. A mean splitting is over a mesh of 251 k-points that is skewed to keep off the planes where symmetry allows no splitting. The largest splitting found in the top 1 eV of the filled states is 0.044 eV, between −0.05 and −0.01 eV from the valence top, at a point near k = (0.28, 0.28, 0.03). Bands are paired in order of energy, which understates a splitting where they cross. Here k is in the reciprocal axes of the conventional cell."]}, "run_times": {"this_property": ["r²SCAN+U single point with band energies (38 atoms, 80 k-points, bands at 125 k-points, spin-polarised): 1.8 min on 16 vCPUs (AMD EPYC).", "r²SCAN+U single point, 6 runs (spin-polarised): from 23 s (38 atoms, 64 k-points) to 1.7 min (76 atoms, 32 k-points) on 16 vCPUs (AMD EPYC), summing to 5.6 min.", "Together these used 2.0 vCPU-hours."]}}